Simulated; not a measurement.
{"material": "amorphous In₇₅Sn₁₅Ga₁₀ oxide", "nominal_atomic_percent": {"Ga": 3.88, "In": 29.13, "O": 61.17, "Sn": 5.83}, "how_its_cells_were_made": "The learned potential PET-MAD-S 1.6 cooled 6 melts of about 103 atoms (starting temperature 3100 to 3400 K) at 69 to 220 K/ps, with its pressure corrected to DFT's, to 45% of their starting temperature, and then to 300 K in a few ps. VASP, in r²SCAN+rVV10 without spin, then relaxed each glass's atoms and volume at 0 K. Springs kept the hot anions from pairing. So fast a quench leaves more disorder than a real glass has, and the composition may really crystallise or unmix.", "cells": 6, "density": {"method": "The volume that VASP's r²SCAN+rVV10 gave after the learned potential's quench.", "known_error": "It was 4% from the measured density (root mean square) in 45 oxide glasses and dense films.", "g_per_cm3": 6.78}, "thermal_conductivity": {"method": "Calculated by the harmonic theory of Allen and Feldman, in r²SCAN+rVV10 without spin, by our plane-wave PAW DFT code. That relaxed each cell's atoms again at its volume, to 0.003 eV/Å, and found its force constants by perturbation theory, at 500 eV and Γ. They were interpolated to 4×4×4 wavevectors, with the long-ranged forces of the Born charges. A mode's diffusivity sums its couplings to the others by the heat flux, and we gave that sum's delta function a Gaussian's standard deviation of 0.96 to 1 meV, which is four spacings of the lower half of the modes. The modes have Bose–Einstein statistics, and the structure is frozen at every temperature. Anharmonicity, the long free paths of sound waves, any electrons' heat and a film's interfaces are left out.", "known_error": "It usually reads low, and it failed its check on films. For about 55 bulk oxide glasses at room temperature, it gave a median 0.8 of the measured value, and 0.65 to 1.1 for eight in ten. About a quarter of those were measured as diffusivities, which we multiplied by our own heat capacities. For 19 oxide and nitride films the median was 0.8 too, but that range was 0.5 to 1.6, and it predicted the changes between one laboratory's films no better than assuming none. In–Zn and In–Ga–Zn oxides read 0.45 to 0.75, and no oxide of Hf or Zr could be checked. Other temperatures are nearly unchecked, and the cold values can be much lower still, as Si₃N₄'s was at 100 K.", "numerical_tests": "In tests on three to fourteen oxide cells each, other k-points, a higher cutoff or HSE06 moved the value at 300 K by under 2%. Twice the atoms moved Al₂O₃'s by 2%, and SiO₂'s by −1 ± 8%. VASP's force constants, with our own sum, agreed within 3% in two cells.", "cautions": ["Some of these results are doubtful; see the notes after them."], "at_300_k_w_per_m_k": 0.81, "its_standard_error_over_the_cells": 0.01, "by_cell_at_300_k_w_per_m_k": {"1": 0.851, "2": 0.828, "3": 0.808, "4": 0.785, "5": 0.788, "6": 0.798}, "thermal_diffusivity_at_300_k_mm2_per_s": 0.323, "by_temperature_w_per_m_k": {"100 K": 0.451, "150 K": 0.594, "200 K": 0.694, "250 K": 0.762, "300 K": 0.81, "400 K": 0.867, "500 K": 0.897, "600 K": 0.915}, "notes_on_the_results": {"cautions": ["In cell 2, the Bragg reflections are near or over our limit for a glass, so there may be some crystalline order."]}}, "minimum_thermal_conductivity": {"method": "Cahill and Pohl's formula, for comparison, with the speeds of sound from Voigt's averages of VASP's r²SCAN+rVV10 elastic constants. For those a learned potential proposed how the ions follow a strain.", "known_error": "For about 75 oxides and nitrides, the value at 300 K was a median 1.0 times the measured one, and 0.7 to 1.6 for eight in ten. Such cells' Young's moduli average about a fifth under the measured ones, so the speeds are probably a tenth low.", "longitudinal_and_transverse_speeds_km_per_s": [5.01, 2.55], "at_300_k_w_per_m_k": 0.91, "at_high_temperature_w_per_m_k": 1.0}, "thermodynamics": {"method": "Our harmonic sums over the same r²SCAN+rVV10 modes of our DFT code, at constant volume.", "known_error": "They weren't checked against measurements. They leave out anharmonicity, expansion, the glass transition and the configurational entropy.", "heat_capacity_j_per_g_k": {"100 K": 0.165, "150 K": 0.24, "200 K": 0.298, "250 K": 0.34, "300 K": 0.37, "400 K": 0.407, "500 K": 0.428, "600 K": 0.44}, "vibrational_entropy_at_300_k_j_per_k_and_mole_of_atoms": 21.7, "zero_point_energy_mev_per_atom": 62.4}, "vibrations": {"method": "Our sums over the same harmonic r²SCAN+rVV10 modes and Allen–Feldman diffusivities of our DFT code, with the cells pooled. A participation ratio is 1 where all atoms share a mode's energy equally.", "known_error": "They weren't checked against measurements. In four cells of various glasses, VASP's wavenumbers agreed within about 5 cm⁻¹ (root mean square). So small a cell describes the lowest band poorly, and overstates a localised mode's participation ratio.", "columns": ["per cent of the modes", "their mean diffusivity in mm²/s", "per cent of the conductivity at 300 K", "their mean participation ratio at Γ", "per cent of the infrared intensity at Γ, by the Born charges of every cell"], "by_wavenumber_per_cm": {"0 to 50": [1.8, 0.831, 6.1, 0.19, 0.4], "50 to 100": [9.1, 0.478, 17.0, 0.28, 1.2], "100 to 150": [11.9, 0.433, 19.8, 0.31, 2.5], "150 to 200": [9.9, 0.384, 14.2, 0.36, 4.8], "200 to 250": [8.7, 0.271, 8.5, 0.37, 6.2], "250 to 300": [7.2, 0.199, 4.9, 0.33, 8.4], "300 to 350": [6.7, 0.216, 4.7, 0.29, 10.5], "350 to 400": [6.5, 0.251, 5.0, 0.26, 13.5], "400 to 450": [6.3, 0.267, 4.8, 0.26, 15.9], "450 to 500": [6.8, 0.28, 5.0, 0.28, 14.0], "500 to 550": [6.6, 0.26, 4.1, 0.27, 8.3], "550 to 600": [6.1, 0.227, 3.0, 0.25, 5.4], "600 to 650": [5.5, 0.188, 2.1, 0.18, 4.5], "650 to 700": [3.9, 0.116, 0.8, 0.12, 2.6], "700 to 750": [2.4, 0.038, 0.1, 0.05, 1.5], "750 to 800": [0.4, 0.019, 0.0, 0.03, 0.3]}}, "dielectric_response": {"method": "Perturbation theory in r²SCAN+rVV10 by our DFT code, on a shifted 2×2×2 mesh, with the ions' part from the harmonic modes at Γ. One soft mode can dominate that part in a cell, so these are medians over every cell.", "known_error": "These weren't themselves checked against measurements. In 356 oxide cells both constants were a median 2% above those of a method in VASP, whose static constant erred by about 25% against measured oxides. That one was 1.6 to 1.8 times too high for five of nine films with much La or Zr, and only 0.4 to 0.6 of the four highest measured constants, those of Nb₂O₅, SrTa₂O₆, LaLuO₃ and a bismuth borate.", "electronic_dielectric_constant": 4.43, "static_dielectric_constant": 16.6, "mean_born_charges_e": {"Ga": 3.01, "In": 3.29, "O": -2.14, "Sn": 4.01}}, "notes_on_the_results": {"remarks": ["4 of the 6 melts showed Bragg peaks at first, and ended amorphous only when cooled again, faster."]}, "run_times": ["r²SCAN+rVV10 relaxation, perturbation theory with a field and Allen–Feldman sums in our DFT code, 6 runs (103 atoms): 648 to 989 s each on 16 vCPUs (AMD EPYC)."]}